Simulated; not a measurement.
{"formula": "YNbO4", "space_group": "I4_1/amd", "property": "refractive index and optical absorption", "method": {"name": "r²SCAN by independent particles, moved to HSE06's gap, without excitons, local fields, phonons or spin–orbit coupling", "program": "dft", "known_error": "In our tests on 54 crystals with direct gaps over 1.2 eV, it missed the refractive index measured below the gap by 3% on average, while Abbe numbers were about a quarter too high, and absorption near the edge was often only half the measured."}, "notes": ["The onsets share the error of HSE06's gap. In our tests on 35 oxides of early transition metals to which it gave over 4 eV, HSE06's gap was always wider than the measured one, mostly an edge of absorption, by 1.0 eV on average.", "The remaining notes are on the crystal's structure and ground state.", "In a wide-gap oxide of Ti, V, Nb, Ta, Mo or W, the gap in r²SCAN is typically 0 to 15% below the measured edge of absorption, by our tests."], "caution": "The crystal's structure or ground state is in some doubt; see the notes after the results.", "structure": {"origin_choice": 2, "cell": {"a": 7.246, "c": 6.661}, "sites": [["Y", "4a", 0, 0.75, 0.125], ["Nb", "4b", 0, 0.25, 0.375], ["O", "16h", 0, 0.0583, 0.1933]], "relaxed_in": "r²SCAN", "starting_structure": "a calculated one from the Alexandria database"}, "values": {"refractive_index_at_long_wavelengths": 1.95, "electronic_permittivity": 3.8, "refractive_index_at_589_nm": 1.98, "refractive_index_at_589_nm_by_polarisation": {"across c": 1.93, "along c": 2.08}, "birefringence_at_long_wavelengths": 0.14, "birefringence_at_589_nm": 0.15, "abbe_number": 40, "onset_of_direct_absorption_at_1_per_μm_eV": 6.08, "onset_above_band_gap_eV": 0.39, "onset_of_direct_absorption_at_10_per_μm_eV": 6.48, "direct_absorption_at_589_nm_per_μm": 0, "efficiency_of_an_ideal_solar_cell_0.5_μm_thick_by_direct_absorption_percent": 0.0}, "ground_state": {"method": "r²SCAN", "program": "dft", "energy_above_hull_meV_per_atom": 121, "magnetic_order": "none"}, "notes_on_the_results": {"notes": ["Every transition is moved up by 1.08 eV, which makes the least direct gap 5.69 eV, as in HSE06. That is also its band gap.", "The transition across r²SCAN's least direct gap, at Γ, is forbidden or nearly so: its Kane energy 2|p|²/m is under 0.01 eV. The first transition at that point whose mean Kane energy is 1 eV or more lies 0.37 eV higher.", "Direct absorption that is under 1 per μm, but can still matter in a thick piece, begins at the least direct gap of 5.69 eV.", "Some polarisation reaches 1 per μm at 6.06 eV, and at 6.14 eV all of them do, a spread of 0.08 eV. By axis, it is first reached at 6.06 eV across c and 6.14 eV along c.", "Up to 13 eV, the mean ε₂, smoothed by 0.1 eV, has peaks of 5.7 at 7.3 eV, 6.1 at 8.0 eV and 7.0 at 10.1 eV.", "The remaining notes are on the crystal's structure and ground state.", "The crystal lies 121 meV per atom above another structure of this formula, a measured one (COD 1530910) in space group C2/c."]}, "run_times": {"this_property": ["HSE06 single point with band energies (12 atoms, 3×3×3 k-mesh, bands at 4 k-points): 9 s on 16 vCPUs (AMD EPYC).", "r²SCAN single point with independent-particle optics (12 atoms, 5×5×5 k-mesh, 106 bands, k·p interpolation between the k-points): 50 s on 4 vCPUs (Intel Xeon).", "r²SCAN single point with independent-particle optics (12 atoms, 5×5×5 k-mesh, 1 k-point for the optics, 44 empty bands): 16 s on 4 vCPUs (Intel Xeon).", "Together these used 6.8 vCPU-minutes."]}}